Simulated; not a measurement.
{"formula": "K3Ce2ScSe6", "space_group": "C2/m", "property": "magnetic ordering temperature, exchange couplings and magnons", "method": {"name": "r²SCAN+rVV10 fit to collinear orders' energies, with a classical Monte Carlo", "program": "The DFT code and UppASD 6.0.2", "known_error": "Our tests had too few crystals with such spins to give its error."}, "notes": ["These values belong to the calculated collinear order, which may well not be the real one, and another order would have others.", "The couplings are from the energies of collinear orders, with the relaxed crystal held. 16 runs were made, in cells of up to 24 atoms. The k-meshes have 30 to 64 points.", "The Curie–Weiss temperature is much rougher than an ordering temperature, and can have the wrong sign where couplings compete.", "With the same couplings, quantum spins S would have mean-field and Curie–Weiss temperatures (S + 1)/S times as large as these classical ones.", "The remaining notes are on the crystal's structure and ground state.", "r²SCAN leaves the 4f electron of trivalent Ce at the Fermi level, which can make an insulator a metal. A partly filled 4f shell has several states in r²SCAN, and a calculation can end in one that is up to 0.1 eV per atom above the lowest.", "r²SCAN+rVV10 can choose the wrong magnetic order, or give one to a crystal that really has none."], "caution": "Some of these results are doubtful; see the notes after them.", "values": {"neel_temperature_K": null}, "structure": {"cell": {"a": 7.346, "b": 12.726, "c": 7.926, "beta": 108.08}, "sites": [["K", "2a", 0, 0, 0], ["K", "4g", 0, 0.3296, 0], ["Ce", "4h", 0, 0.1662, 0.5], ["Sc", "2d", 0, 0.5, 0.5], ["Se", "4i", 0.2573, 0, 0.7082], ["Se", "8j", 0.2256, 0.3435, 0.7075]], "relaxed_in": "r²SCAN+rVV10", "starting_structure": "a calculated one from the Alexandria database"}, "ground_state": {"method": "r²SCAN+rVV10", "program": "dft", "energy_above_hull_meV_per_atom": 20, "magnetic_order": "antiferromagnetic", "kind_of_order_is_decided_in_this_method": false}, "notes_on_the_results": {"notes": ["Those differ slightly, which adds to the error of any difference between the runs, and can by itself fail a check.", "Because of the f moments of Ce, none of the figures below is given as a value.", "They are fitted to E = −Σ J e·e over pairs of unit vectors, so a positive J favours parallel spins. There are 7 couplings, out to 8.5 Å, which take in those of longer bonds. Of the couplings, 1 is too small to tell from none, and taken as none. The fit misses the energies by 0.00 meV per spin, where those energies span 0.41 meV per spin. The spins are Ce 1.0 μB, by the orders' net moments. Spin–orbit coupling is left out, and the functional describes the f moments of Ce badly, so what follows may be far from the truth.", "The chief couplings in meV, each with the first atom's number of such neighbours and how their spins lie: Ce–Ce −0.10 (1 at 4.23 Å, opposed), −0.10 (2 at 4.25 Å, opposed), +0.05 (6 at 7.35 Å, parallel), 0.00 (2 at 7.92 Å, opposed), −0.06 (2 at 8.48 Å, opposed).", "All of one atom's couplings add up to: Ce +0.69 meV. In such a sum each counts as positive where it favours this order. In the model, parallel spins lie 0.40 meV per spin above this order, with the structure held.", "Cooled in UppASD, the model ends in another collinear order, 0.01 meV per spin below this order. That gain is 1.9% of the cooled state's energy. In that state the Ce–Ce pairs at 7.92 Å that are opposed in this order have a mean cosine of +1.00. The gain is under twice what the fit misses its own energies by, so it doesn't show which state is really lower.", "In a classical Monte Carlo (UppASD) the cooled state orders at 1.8 K, against 2.7 K in mean field. That state isn't the collinear order that was calculated. In one direction its order has next to no stiffness, since its layers or chains are hardly coupled or since couplings cancel, and a lone layer or chain of such spins never quite orders. So the Monte Carlo's figure is only an estimate: the temperature at which the order spreads across the finite sample that was simulated, or across one of its layers. Whether and where the real crystal orders would depend on its anisotropy and on quantum fluctuations, which are left out. The Curie–Weiss temperature is −0.46 K for these classical spins.", "The remaining notes are on the crystal's structure and ground state.", "The magnetic order is undecided, since the lowest states are too close to rank with confidence.", "The gap depends on the order: in r²SCAN+rVV10 and on the same k-points, another state, with a net moment of 2.0 μB per formula unit, has a gap that is 0.08 eV narrower.", "Beside the open 4f shell of trivalent Ce, the gap in r²SCAN+rVV10 usually opens at the 4f levels, and one of this size was typically a third of HSE06's in our tests."]}, "run_times": {"this_property": ["r²SCAN+rVV10 single point, 11 runs (spin-polarised): from 70 s (12 atoms, 4×4×4 k-mesh) to 3.9 min (24 atoms, 30 k-points) on 16 vCPUs, summing to 22 min.", "r²SCAN+rVV10 single point, 5 runs (24 atoms, 32 k-points, spin-polarised): 36 to 88 s each on 16 vCPUs, summing to 5.6 min.", "UppASD, classical Heisenberg Monte Carlo temperature scan with the model's ground state (2 spins and 13 couplings per cell, supercells of some thousands of spins): 43 s on 16 vCPUs (AMD EPYC).", "Together these used 7.6 vCPU-hours."]}}